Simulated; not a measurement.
{"formula": "Ca2Mg3Si4", "space_group": "C2/m", "property": "relaxed structure and formation energy", "method": {"name": "r²SCAN", "program": "dft", "known_error": "On alloys and other crystals with few anions or none in our tests, it missed measured formation enthalpies by 0.05 eV per atom and volumes by 1.5% on average. Its competing phases and elements may have used any of our builds. Put on one zero, their energies agreed within 0.13 meV per atom in nine of ten, but about one magnetic run in fifty ended in another state."}, "notes": ["A learned potential took the relaxation's first steps, and DFT finished it. No distortion of lower symmetry was looked for, except any that an order of spins or orbitals brings, so the crystal may be unstable against one.", "The hull is built from a list of measured and predicted phases of these elements, in the same method. Most of those were relaxed by a learned potential and then loosely by DFT, which in a few left the potential's cell as it was.", "The states at the Fermi level are averaged over about 0.1 eV.", "A label such as Ca1 counts that element's sites, in the structure's order.", "The formation energy is relative to fcc Ca, hcp Mg and diamond Si.", "Our list of phases has no other structure of this formula, so none was compared."], "structure": {"cell": {"a": 12.008, "b": 4.371, "c": 14.75, "beta": 95.76}, "sites": [["Ca", "4i", 0.0492, 0, 0.3653], ["Ca", "4i", 0.1362, 0, 0.0943], ["Mg", "4i", 0.1267, 0, 0.8531], ["Mg", "4i", 0.2247, 0, 0.5696], ["Mg", "4i", 0.3245, 0, 0.2949], ["Si", "4i", 0.299, 0, 0.7516], ["Si", "4i", 0.4024, 0, 0.4729], ["Si", "4i", 0.427, 0, 0.0495], ["Si", "4i", 0.4938, 0, 0.7936]], "relaxed_in": "r²SCAN", "before_relaxation": {"source": "a guess, made by putting other elements into another crystal's structure, and relaxing or resizing it with learned potentials", "space_group": "C2/m", "cell": {"a": 11.953, "b": 4.378, "c": 14.723, "beta": 95.69}, "sites": [["Ca", "4i", 0.047, 0, 0.3642], ["Ca", "4i", 0.1366, 0, 0.0942], ["Mg", "4i", 0.1262, 0, 0.8541], ["Mg", "4i", 0.2254, 0, 0.5697], ["Mg", "4i", 0.3235, 0, 0.2948], ["Si", "4i", 0.2994, 0, 0.7516], ["Si", "4i", 0.4029, 0, 0.472], ["Si", "4i", 0.4252, 0, 0.0486], ["Si", "4i", 0.4951, 0, 0.7945]]}}, "values": {"formation_energy_eV_per_atom": -0.353, "energy_above_hull_meV_per_atom": 26, "cohesive_energy_eV_per_atom": 3.46, "band_gap_eV": 0.0, "states_at_fermi_level_per_eV_per_atom": 0.28, "unenhanced_sommerfeld_coefficient_mJ_per_K2_per_mol_of_atoms": 0.65, "density_g_per_cm3": 2.29, "volume_Å3_per_atom": 21.4, "magnetic_order": "none", "dimensions_of_bonding": 3, "is_polar": false, "nearest_neighbours_Å": {"Si–Si": 2.36, "Mg–Si": 2.65, "Ca–Si": 3.09}, "neighbours": {"Ca1": "8 Si at 3.21 to 3.42 Å and 8 Mg at 3.50 to 3.67 Å", "Ca2": "9 Si at 3.09 to 3.62 Å and 5 Mg at 3.32 to 3.61 Å", "Mg1": "5 Si (1 at 2.67, 2 at 2.73 and 2 at 2.79 Å), 2 Mg at 3.19 Å and 5 Ca at 3.32 to 3.67 Å", "Mg2 and Mg3": "4 Si at 2.65 to 2.74 Å, 4 Mg at 3.06 to 3.19 Å and 4 Ca at 3.50 to 3.56 Å", "Si1 and Si2": "1 Si at 2.36 to 2.40 Å, 4 Mg at 2.67 to 2.74 Å and 4 Ca at 3.19 to 3.42 Å", "Si3": "2 Si at 2.39 and 2.41 Å (110° apart), 2 Mg at 2.73 Å and 5 Ca (2 at 3.09, 2 at 3.35 and 1 at 3.62 Å)", "Si4": "2 Si at 2.36 and 2.41 Å, 3 Mg (1 at 2.65 and 2 at 2.79 Å) and 4 Ca (2 at 3.21 and 2 at 3.23 Å)"}, "lowest_mixture_of_other_formulas": [{"formula": "CaSi2", "space_group": "R-3m", "share_of_atoms": 0.333, "formation_energy_eV_per_atom": -0.431, "structure_is_from": "the Materials Project"}, {"formula": "Mg2Si", "space_group": "Fm-3m", "share_of_atoms": 0.333, "formation_energy_eV_per_atom": -0.204, "structure_is_from": "the Materials Project"}, {"formula": "CaMgSi", "space_group": "Pnma", "share_of_atoms": 0.333, "formation_energy_eV_per_atom": -0.503, "structure_is_from": "the Materials Project"}], "energy_above_that_mixture_meV_per_atom": 26}, "notes_on_the_results": {"notes": ["The relaxed crystal is itself among the listed phases, one built by analogy with a form of Ba₂Mg₃Si₄.", "No moments survive from a start with parallel spins.", "Its electrons could fill whole bands, but these overlap the next by at least 0.73 eV."]}, "run_times": {"relaxation_and_ground_state": ["The learned potential PET-MAD, first guess at the structure, which DFT may not use (18 atoms): 16 s on 4 vCPUs (AMD EPYC).", "r²SCAN single point (18 atoms, 24 k-points, spin-polarised): 28 s on 4 vCPUs (AMD EPYC).", "r²SCAN single point, 3 runs (18 atoms): from 6 s (96 k-points, light settings) to 14 s (240 k-points) on 16 vCPUs (AMD EPYC), summing to 32 s.", "r²SCAN relaxation (18 atoms, 120 k-points, 6 steps): 19 s on 16 vCPUs (AMD EPYC).", "r²SCAN single point with band energies (18 atoms, 144 k-points, bands at 201 k-points): 18 s on 16 vCPUs (AMD EPYC).", "Together these used 21 vCPU-minutes."]}}